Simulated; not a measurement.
{"formula": "ScIr3B2", "space_group": "P6/mmm", "property": "pair of antisites", "of": {"defect": "two of B, Ir and Sc on each other's sites", "charge": 0}, "method": {"name": "r²SCAN supercell, relaxed in a fixed cell", "program": "dft", "known_error": "It wasn't checked against measurement; in our tests larger cells changed it by up to 0.52 eV, and may change it by more where the two atoms aren't neighbours or leave their sites."}, "notes": ["The values leave out spin–orbit coupling.", "The remaining notes are on the crystal's structure and ground state.", "r²SCAN can give a metal moments that are too large, or that the real one lacks, and can choose the wrong order."], "caution": "The crystal's structure or ground state is in some doubt; see the notes after the results.", "structure": {"cell": {"a": 5.54, "c": 2.901}, "sites": [["Sc", "1a", 0, 0, 0], ["Ir", "3g", 0.5, 0, 0.5], ["B", "2c", "1/3", "2/3", 0]], "relaxed_in": "r²SCAN", "starting_structure": "a calculated one from the Materials Project"}, "values": {"energy_to_exchange_two_nearby_atoms_eV": null}, "ground_state": {"method": "r²SCAN", "program": "dft", "energy_above_hull_meV_per_atom": 57, "magnetic_order": "antiferromagnetic", "kind_of_order_is_decided_in_this_method": false}, "notes_on_the_results": {"notes": ["Its energy isn't settled. The crystal itself has a lower form, into which the defect lets it relax. With both atoms back on their own sites, the supercell of 72 atoms relaxes to 3 meV per atom under the crystal, or 0.24 eV in all. There Ir has moved furthest, by 0.21 Å, and to within 0.1 Å the space group is Pmc2_1. In a metal, so small a gain may come from the sampling of k-points. A pair that lies 0.66 eV above the cheapest fails a check. The crystal itself has a lower form, into which the defect lets it relax. With both atoms back on their own sites, the supercell of 72 atoms relaxes to 3 meV per atom under the crystal, or 0.24 eV in all. There Ir has moved furthest, by 0.17 Å, and to within 0.1 Å the space group is P-62m. In a metal, so small a gain may come from the sampling of k-points. In a supercell of 72 atoms that repeats every 10.3 Å, the calculation gave 3.34 eV for the exchange of B–Ir (4.47 Å). The swap is set against the supercell relaxed without it, which lies 0.24 eV under the undistorted crystal. A lone swap's energy in this crystal may be very different, so nothing here counts as a value. A learned potential (PET-OMat) gave DFT its first guess. B–Ir (2.16 Å), B–Sc (3.20 Å) and another B–Ir (2.16 Å) don't count, since on relaxing one of the two atoms goes back to its own site. But the exchange of B–Ir (2.16 Å) then leaves another defect, with an atom of B 1.9 Å from the nearest B site. That takes only about 1.9 eV, on the relaxation's k-points and with no further check, so the crystal may disorder more easily than its swap suggests.", "The remaining notes are on the crystal's structure and ground state.", "The magnetic order is undecided, since the lowest states are too close to rank with confidence."]}, "run_times": {"this_property": ["The learned potential PET-OMat, relaxations of a supercell with an antisite pair, 2 runs (72 atoms, 5 defect positions): 58 to 64 s each on 16 vCPUs (AMD EPYC).", "r²SCAN relaxation in a fixed cell, 16 runs (72 atoms, 3×3×3 k-mesh, spin-polarised): from 2.8 min (5 steps) to 13 min (20 steps) on 16 vCPUs (AMD EPYC), summing to 2.2 h.", "r²SCAN single point, 42 runs: from 31 s (12 atoms, 1,134 k-points, spin-polarised) to 15 min (72 atoms, 189 k-points, spin-polarised) on 16 vCPUs, summing to 2.2 h.", "r²SCAN single point (12 atoms, 162 k-points, spin-polarised): 23 s on 4 vCPUs (AMD EPYC).", "Together these used 70 vCPU-hours.", "Its runs, timed or not, include those on the perfect crystal."]}}